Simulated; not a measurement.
{"formula": "Y4Ni2Ge4Bi", "space_group": "C2/m", "property": "optical response and colour of a metal", "method": {"name": "r²SCAN", "program": "dft", "known_error": "In our tests on 21 metals, its reflectance near 633 nm missed the measured one by 4 percentage points in the median, but by 19 to 28 in copper, TiN and AuAl₂, and in an earlier test by 38 in VN."}, "notes": ["The spectrum is that of independent particles, without local fields or spin–orbit coupling. The free electrons' damping isn't calculated, but taken as 0.1 eV. The transitions between bands are smeared by 0.1 eV, and their lifetimes, which would smooth peaks and dips, are left out.", "A reflectance is a flat surface's at normal incidence, and the colour is that of its mirror reflection in daylight. They and ε are means over polarisations. The film is free-standing and has that mean ε, and the sunlight is AM1.5G. The sphere is far smaller than the wavelength, and a value for a range is a mean over photon energy.", "The lowest plasmon is taken as the first energy at which ε₁ rises through zero with an ε₂ under 2, or under 5 if that zero is sharp. The strongest peak of energy loss can lie far higher. Over 8 eV ε₁ often grazes zero, so the plasmon can be many eV wide, and another zero could have counted. Its energy hasn't been tested against measurement."], "values": {"unscreened_plasma_energy_of_free_electrons_eV": 2.46, "least_unscreened_plasma_energy_over_polarisations_eV": 2.36, "polarisation_of_plasmon_and_onset": "in the direction in which the crystal conducts best", "lowest_plasmon_eV": 15.26, "interband_onset_eV": null, "reflectance_percent": {"450 nm": 45, "550 nm": 49, "633 nm": 51, "650 nm": 51}, "permittivity_at_633_nm": {"ε1": 2.1, "ε2": 19}, "interband_ε2": {"0.5 eV": 49, "0.75 eV": 53, "1 eV": 38, "1.25 eV": 29, "1.5 eV": 23, "2 eV": 19, "3 eV": 14, "5 eV": 9.0}, "colour_CIELAB": {"L*": 75, "a*": 1, "b*": 5, "C*": 5}, "sunlight_absorbed_by_an_opaque_piece_percent": 46, "daylight_through_a_10_nm_film_percent": 27, "width_of_hyperbolic_range_eV": 0.0, "absorption_of_a_small_sphere_in_water_um2_per_um3": {"400 to 700 nm": 15, "700 to 1350 nm": 5.4}, "mean_interband_ε2_from_800_to_2500_nm": 38}, "structure": {"cell": {"a": 15.742, "b": 4.195, "c": 7.219, "beta": 109.38}, "sites": [["Y", "4i", 0.3435, 0, 0.0644], ["Y", "4i", 0.4092, 0, 0.6127], ["Ni", "4i", 0.2177, 0, 0.6215], ["Ge", "4i", 0.0699, 0, 0.6529], ["Ge", "4i", 0.2096, 0, 0.2704], ["Bi", "2a", 0, 0, 0]], "relaxed_in": "r²SCAN", "starting_structure": "a calculated one, made by putting other elements into a structure from the Materials Project or the Crystallography Open Database and relaxing it with the learned potential PET-OMat"}, "ground_state": {"method": "r²SCAN", "program": "dft", "energy_above_hull_meV_per_atom": 66, "magnetic_order": "none"}, "notes_on_the_results": {"notes": ["The free electrons' plasma energy is 2.46 eV (2.6 at 50° from a, 2.4 along b and 2.4 at 31° from c). The plasmon is given for light polarised in the direction in which the crystal conducts best. That polarisation's ε₁ first rises through zero at 0.35 eV, but with an ε₂ of 61 that is too damped to count as a plasmon. The lowest zero that is sharp, or has little loss, is the plasmon at 15.26 eV.", "For light polarised in the direction in which the crystal conducts best, the ε₂ of the transitions between bands is already over 1 at 0.3 eV, the lowest energy that is looked at, so no onset is given. A clear window, in which it stays under 1 just above the plasmon, is looked for only where the plasmon lies under 5 eV.", "At 633 nm, by axis, ε is −0.89 + 16i at 38° from a, 1.9 + 24i at 19° from c and 5.4 + 17i along b. Depending on the polarisation, the reflectance runs from 47 to 55%, a contrast of 8 points.", "The absorption of a small sphere of it in water has no strong, clear peak between 0.5 and 5 eV, but rises to 56 μm² per μm³ by 5 eV. The sphere's plasmon needs ε₁ near −3.5 and a small ε₂.", "From 3.14 eV to 5.36 eV, ε₁ is negative for one polarisation and positive for another, and that is the widest of several such stretches. But to count as hyperbolic it has to be larger in size than ε₂ in both, and no such range is 0.05 eV wide. Within that stretch it comes nearest at 3.88 eV, where ε is −4.0 + 13i at 33° from a and 3.6 + 12i along b."]}, "run_times": {"this_property": ["r²SCAN single point with independent-particle optics (11 atoms, 288 k-points, 171 bands, k·p interpolation between the k-points): 46 s on 16 vCPUs (AMD EPYC)."]}}